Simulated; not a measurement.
{"formula": "MgGaRhO4", "space_group": "P4_122", "property": "refractive index and optical absorption", "method": {"name": "r²SCAN by independent particles, moved to HSE06's gap, without excitons, local fields, phonons or spin–orbit coupling", "program": "dft", "known_error": "In our tests on 54 crystals with direct gaps over 1.2 eV, it missed the refractive index measured below the gap by 3% on average, while Abbe numbers were about a quarter too high, and absorption near the edge was often only half the measured."}, "notes": ["If this gap lies between the filled and the empty d levels of Rh, excitations within that shell can absorb light far below it.", "The onsets share the error of HSE06's gap. In our tests on 13 compounds of Ru, Rh or Os without moments, to which it gave under 2.3 eV, HSE06's gap was always wider than the measured one, by 0.35 eV on average.", "The remaining notes are on the crystal's structure and ground state.", "In our tests on compounds of Rh, Ir, Pd, Pt or Au with oxygen or a halogen, the gap in r²SCAN was typically 30 to 50% narrower than HSE06's, which may itself be too wide."], "structure": {"cell": {"a": 5.912, "c": 8.371}, "sites": [["Mg", "4a", 0, 0.2446, 0], ["Ga", "4c", 0.2513, 0.2513, 0.375], ["Rh", "4b", 0.5, 0.2449, 0], ["O", "8d", 0.0048, 0.2516, 0.7535], ["O", "8d", 0.2509, 0.4886, 0.9944]], "relaxed_in": "r²SCAN", "starting_structure": "a calculated one from the Open Quantum Materials Database"}, "values": {"refractive_index_at_long_wavelengths": 2.11, "electronic_permittivity": 4.44, "refractive_index_at_589_nm": 2.17, "refractive_index_at_589_nm_by_polarisation": {"across c": 2.17, "along c": 2.18}, "birefringence_at_long_wavelengths": 0.01, "birefringence_at_589_nm": 0.015, "abbe_number": 22, "onset_of_direct_absorption_at_1_per_μm_eV": 3.62, "onset_above_band_gap_eV": 0.48, "onset_of_direct_absorption_at_10_per_μm_eV": 4.11, "direct_absorption_at_589_nm_per_μm": 0, "efficiency_of_an_ideal_solar_cell_0.5_μm_thick_by_direct_absorption_percent": 1.1}, "ground_state": {"method": "r²SCAN", "program": "dft", "energy_above_hull_meV_per_atom": 0, "magnetic_order": "none"}, "notes_on_the_results": {"notes": ["Every transition is moved up by 1.55 eV, which makes the least direct gap 3.14 eV, as in HSE06. That is also its band gap.", "The transition across r²SCAN's least direct gap, at M, is forbidden or nearly so: its Kane energy 2|p|²/m is under 0.01 eV. The first transition at that point whose mean Kane energy is 1 eV or more lies 3.07 eV higher.", "Direct absorption that is under 1 per μm, but can still matter in a thick piece, begins at the least direct gap of 3.14 eV.", "Some polarisation reaches 1 per μm at 3.59 eV, and at 3.85 eV all of them do, a spread of 0.25 eV. By axis, it is first reached at 3.59 eV across c and 3.85 eV along c.", "Up to 10 eV, the mean ε₂, smoothed by 0.1 eV, has peaks of 3.0 at 4.7 eV and 8.4 at 7.0 eV.", "Sunlight (AM1.5G) offers 1.2 mA/cm² above the band gap of 3.14 eV, of which a film 500 nm thick on a mirror, with no reflection at its front, absorbs 0.4. With only the radiative loss of a perfect absorber with that gap, a film's efficiency would be 1.1%."]}, "run_times": {"this_property": ["HSE06 single point with band energies (28 atoms, 32 k-points, bands at 1 k-point): 31 s on 16 vCPUs (AMD EPYC).", "r²SCAN single point with independent-particle optics (28 atoms, 64 k-points, 218 bands, k·p interpolation between the k-points): 1.8 min on 4 vCPUs (AMD EPYC).", "r²SCAN single point with independent-particle optics (28 atoms, 64 k-points, 1 k-point for the optics, 58 empty bands): 37 s on 4 vCPUs (AMD EPYC).", "Together these used 18 vCPU-minutes."]}}